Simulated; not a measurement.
{"formula": "Zr3(AsO4)4(O2)2", "space_group": "P-1", "property": "magnetic ground state among collinear orders", "method": {"name": "r²SCAN", "program": "dft", "known_error": "On insulators without a U in our tests, it told rightly whether a magnet has a net moment or is an antiferromagnet in 124 of 135, missed measured ordered moments by 0.4 μB on average, and gave an order to 9 of 22 that really have none. Its competing phases and elements may have used any of our builds. Put on one zero, their energies agreed within 0.13 meV per atom in nine of ten, but about one magnetic run in fifty ended in another state."}, "notes": ["The moments are spins alone, and a site's is that within a sphere whose radius is about 0.4 of its atom's shortest bond.", "A label such as O6 counts that element's sites, in the structure's order.", "Where the moments lie on non-metals, the gap in r²SCAN can be far narrower than a hybrid functional's."], "caution": "Some of these results are doubtful; see the notes after them.", "structure": {"cell": {"a": 5.564, "b": 8.879, "c": 9.444, "alpha": 111.51, "beta": 90.56, "gamma": 90.64}, "sites": [["Zr", "1a", 0, 0, 0], ["Zr", "2i", 0.2748, 0.7251, 0.4235], ["As", "2i", 0.2065, 0.3115, 0.3444], ["As", "2i", 0.2393, 0.1339, 0.7073], ["O", "2i", 0.0236, 0.2626, 0.704], ["O", "2i", 0.0712, 0.6738, 0.5866], ["O", "2i", 0.182, 0.0812, 0.8601], ["O", "2i", 0.1955, 0.1546, 0.1732], ["O", "2i", 0.2363, 0.9674, 0.5506], ["O", "2i", 0.2647, 0.6471, 0.9335], ["O", "2i", 0.2856, 0.79, 0.96], ["O", "2i", 0.2869, 0.4754, 0.3074], ["O", "2i", 0.4101, 0.2716, 0.4557], ["O", "2i", 0.4905, 0.7742, 0.2637]], "relaxed_in": "r²SCAN", "starting_structure": "a calculated one from the Alexandria database"}, "values": {"magnetic_order": "antiferromagnetic", "kind_of_order_is_decided_in_this_method": true, "net_moment_μB_per_formula_unit": 0.0, "site_moments_μB": {"O6": [0.64, -0.64], "O7": [0.48, -0.48]}, "list_of_orders": [{"order": "spins opposed in all of the O6–O6 pairs at 4.21 Å, none of the O7–O7 pairs at 4.23 Å, none of the O6–O6 pairs at 4.40 Å and all at 8.10 Å", "energy_meV_per_magnetic_atom": -1.8}, {"order": "spins opposed in all of the O6–O6 pairs at 4.21 Å, none of the O7–O7 pairs at 4.23 Å, none of the O6–O6 pairs at 4.40 Å and none at 8.10 Å", "energy_meV_per_magnetic_atom": -1.8}, {"order": "spins opposed in none of the O6–O6 pairs at 4.21 Å, none of the O7–O7 pairs at 4.23 Å, all of the O6–O6 pairs at 4.40 Å and none at 8.10 Å", "energy_meV_per_magnetic_atom": -1.8}, {"order": "the ground state's order (spins opposed in all of the O6–O6 pairs at 4.21 Å, all of the O7–O7 pairs at 4.23 Å, all of the O6–O6 pairs at 4.40 Å and all at 8.10 Å)", "energy_meV_per_magnetic_atom": -1.8}, {"order": "parallel spins", "energy_meV_per_magnetic_atom": 0}]}, "ground_state": {"method": "r²SCAN", "program": "dft", "energy_above_hull_meV_per_atom": 74}, "notes_on_the_results": {"notes": ["By their coarse meshes of k-points, the list's energies can be several meV off.", "Spins are parallel out to 1.20 Å, and opposed in all of the O6–O6 pairs at 4.21 Å and in all of the O7–O7 pairs at 4.23 Å. The spins form alternating (100) layers, 2.5 to 3.1 Å apart.", "This is the lowest state found from 18 collinear starts. The list's distances and energies, per magnetic atom, are from rougher runs with fewer k-points, on the structure relaxed from parallel spins. With the full k-points, and relaxed only where that promised a gain, this state lies 1.8 meV per magnetic atom below parallel spins. Relaxing this order promised next to no gain, so its structure is the one to which the parallel start relaxed. The list leaves out further states, from −1.8 up. The atoms that count as magnetic here are 1/5 of the O."]}}